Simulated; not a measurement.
{"formula": "Na4YPu3S8", "space_group": "R-3m", "property": "electric field gradients and quadrupole couplings", "method": {"name": "r²SCAN", "program": "dft", "known_error": "In our tests on 74 crystals, none a known magnet or with a U, 83 quadrupole couplings lay typically 10% from the measured ones, but small ones can be far off, and in four salts with nearly degenerate d orbitals Fe's Mössbauer splittings were mostly 1.6 to 3 times too large."}, "notes": ["The gradients are for atoms at rest. Vzz is the tensor's principal value of largest size. A coupling is the size of eQVzz/h, for the isotope's tabulated quadrupole moment Q (Stone, IAEA, INDC(NDS)-0833, 2021). A site's number counts its element's sites in the structure's order.", "Spin–orbit coupling is left out, which can move the gradients at and beside Pu. In our tests it moved some heavy elements' by next to nothing, and Bi's in Bi₂Se₃ by over half.", "The gradients are those of the magnetic state, whose order, uneven filling of the orbitals or slight distortion can give a site a gradient or an asymmetry that the structure's symmetry forbids. Where it makes a site's atoms differ, the largest is given. An NQR line leaves out the hyperfine field of that order, which would split it.", "The remaining notes are on the crystal's structure and ground state.", "A partly filled 5f shell has several states in r²SCAN, and a calculation can end in one that is up to 0.1 eV per atom above the lowest, with another gap and another ranking of the magnetic orders.", "r²SCAN puts the filled 5f levels of plutonium too high and the empty ones too low, so the real gap may be much wider than r²SCAN's.", "With spin–orbit coupling a gap in r²SCAN is usually too narrow, so it needn't be nearer the real one than the gap without.", "r²SCAN can choose the wrong magnetic order, or give one to a crystal that really has none."], "caution": "The crystal's structure or ground state is in some doubt; see the notes after the results.", "values": {"sites": {"Na1": {"Vzz_1e21_V_per_m2": -0.051, "asymmetry": 0.0, "Vzz_axis": "along c", "isotope": "23Na", "quadrupole_coupling_size_MHz": 0.128, "highest_NQR_line_MHz": 0.064}, "Na2": {"Vzz_1e21_V_per_m2": -0.107, "asymmetry": 0.48, "Vzz_axis": "along c", "isotope": "23Na", "quadrupole_coupling_size_MHz": 0.269, "highest_NQR_line_MHz": 0.14}, "Y": {"Vzz_1e21_V_per_m2": 1.58, "asymmetry": 0.0}, "Pu": {"Vzz_1e21_V_per_m2": null}, "S1": {"Vzz_1e21_V_per_m2": 0.35, "asymmetry": 0.0, "isotope": "33S", "quadrupole_coupling_size_MHz": 0.582, "highest_NQR_line_MHz": 0.291}, "S2": {"Vzz_1e21_V_per_m2": 0.52, "asymmetry": 0.25, "isotope": "33S", "quadrupole_coupling_size_MHz": 0.869, "highest_NQR_line_MHz": 0.439}}}, "structure": {"cell": {"a": 8.119, "c": 19.796}, "sites": [["Na", "3a", 0, 0, 0], ["Na", "9e", 0.5, 0, 0], ["Y", "3b", 0, 0, 0.5], ["Pu", "9d", 0.5, 0, 0.5], ["S", "6c", 0, 0, 0.2441], ["S", "18h", 0.1644, 0.8356, 0.5765]], "relaxed_in": "r²SCAN", "starting_structure": "a calculated one from the Alexandria database"}, "ground_state": {"method": "r²SCAN", "program": "dft", "energy_above_hull_meV_per_atom": 0, "magnetic_order": "ferromagnetic", "kind_of_order_is_decided_in_this_method": false}, "notes_on_the_results": {"notes": ["In 10²¹ V/m², Vzz comes out as −10.0 (asymmetry 0.63) at Pu. That isn't given as a value, since the f shell may be partly filled, and this calculation can't be relied on for which of its orbitals are filled.", "The remaining notes are on the crystal's structure and ground state.", "The ground state's moments on plutonium are the spins alone, without the orbital moments that spin–orbit coupling brings. The real moments on plutonium, and their order, may be quite different, or they may vanish.", "The magnetic order is undecided, since the lowest states are too close to rank with confidence."]}, "run_times": {"this_property": ["r²SCAN single point with electric field gradients (16 atoms, 128 k-points, spin-polarised): 49 s on 16 vCPUs (Intel Xeon)."]}}